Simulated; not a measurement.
{"formula": "SrAl2O4", "space_group": "P2_1", "property": "point defect", "of": {"defect": "Ti on Al's site", "site": ["Al", "2a", 0.2713, 0.6547, 0.2]}, "method": {"name": "HSE06 supercell at one k-point, with the atoms held where r²SCAN left them after a search in PBEsol, and corrected for its size", "program": "VASP 6.6.1, with our DFT code for the band gap and the permittivities, and pydefect 0.10.1 for the correction", "known_error": "Twenty donors' levels were 0.13 eV from measured ones on average, but the eight deeper than 0.1 eV were 0.3 off and the worst 1.2."}, "notes": ["Where Ti has a partly filled d or f shell, its levels are less sure, since its structures and spins are r²SCAN's, and a hybrid too can misplace such a shell.", "Only the nearest neighbours are listed, so longer bonds may be left out.", "The remaining notes are on the crystal's structure and ground state.", "The gap in r²SCAN is typically 20 to 30% too narrow, by our tests."], "caution": "Some of these results are doubtful; see the notes after them.", "values": {"host_band_gap_eV": 5.95, "stable_charges": [1, 0], "transition_levels": [{"charges": "+1/0", "above_valence_band_eV": 4.72, "below_conduction_band_eV": 1.23}]}, "structure": {"cell": {"a": 5.164, "b": 8.808, "c": 8.445, "beta": 93.5}, "sites": [["Sr", "2a", 0.199, 0, 0.0303], ["Sr", "2a", 0.2516, 0.9929, 0.4898], ["Al", "2a", 0.2, 0.323, 0.32], ["Al", "2a", 0.2222, 0.3247, 0.7082], ["Al", "2a", 0.2713, 0.6547, 0.2], ["Al", "2a", 0.2883, 0.662, 0.8099], ["O", "2a", 0.0623, 0.1985, 0.8287], ["O", "2a", 0.0979, 0.8276, 0.7941], ["O", "2a", 0.1016, 0.5093, 0.7322], ["O", "2a", 0.1181, 0.275, 0.5131], ["O", "2a", 0.3439, 0.5027, 0.3282], ["O", "2a", 0.3541, 0.6064, 0.0082], ["O", "2a", 0.4083, 0.1769, 0.2687], ["O", "2a", 0.4369, 0.8218, 0.2639]], "relaxed_in": "r²SCAN", "starting_structure": "a measured one from the Crystallography Open Database"}, "ground_state": {"method": "r²SCAN", "program": "our DFT code", "energy_above_hull_meV_per_atom": 0, "magnetic_order": "none"}, "notes_on_the_results": {"notes": ["Charges from +1 to −1 were calculated, in a supercell of 56 atoms whose images lie 9.6 Å apart. There, at one mean-value k-point, away from Γ, VASP relaxed eleven defect structures with PBEsol, and then, with r²SCAN, the best at each charge that the defect held. A relaxation stops, often at its first step in the second functional, once it is predicted to gain under 4 meV more in the first or 8 meV in the second, and that gain is counted. One that runs out of steps may have up to 50 meV left. The size correction (after Kumagai and Oba) uses a static permittivity of 7.1 to 10.6 by axis. Of three sites it is on the one that is lowest at a charge of +1, by 0.05 and 0.07 eV in PBEsol. Its other charges were started only there, and on another site its levels may differ. Of the four sites that Al has, only three were calculated.", "VASP then ran HSE06 on three of the defect's structures and on the perfect cell, with the atoms held. Those are the states that were stable in r²SCAN or might become so, and the hybrid hasn't tested any other charge. The valence-band top is the perfect cell's highest level, moved by r²SCAN's step from its k-point to the true top, and the gap of 6.0 eV is HSE06's by our DFT code.", "As the Fermi level rises through the gap, the defect's charge goes from +1 to 0. (+1/0) lies 4.72 eV above the valence-band top and 1.23 eV below the conduction-band bottom. No negative state was found to be stable in the gap.", "Counting from the valence-band top, the study from r²SCAN's energies, in the same gap, has (+1/0) at 4.97 eV.", "At a charge of +1, it has 4 O at 1.81 to 1.84 Å, where Al had 4 O at 1.76 Å. At a charge of 0, with one unpaired electron and 96% of the atoms' spin on one Ti, it has 4 O at 1.89 to 1.94 Å, where Al had 4 O at 1.76 Å.", "HSE06 often makes so wide a gap too narrow, by a few tenths of an eV or, in the widest, by over 2 eV, so levels may lie further from one edge or both than is given, and one just inside the true gap may be missed."]}, "run_times": {"this_property": ["Our DFT code, r²SCAN single point (28 atoms, 24 k-points): 19 s on 4 vCPUs (AMD EPYC).", "Our DFT code, HSE06 single point with band energies (28 atoms, 16 k-points, bands at 1 k-point): 72 s on 16 vCPUs (AMD EPYC).", "Our DFT code, r²SCAN single point with band energies (28 atoms, 54 k-points, bands at 4 k-points): 8 s on 16 vCPUs (AMD EPYC).", "Our DFT code, r²SCAN DFPT Γ-point phonons, permittivity and Born charges with their ground state (28 atoms, 24 k-points, further k-points of its own for the field's response): 69 s on 16 vCPUs (AMD EPYC).", "pydefect, finite-size charge corrections, 12 runs: 2 to 3 s each on 4 vCPUs (AMD EPYC), summing to 28 s.", "Its runs, timed or not, include those on the perfect crystal, and the semilocal search for the defect's structures."]}}